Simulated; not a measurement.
{"material": "ScGa on Ge(001)", "family": "metallic compounds on silicon and germanium", "design": {"semiconductor": "Ge", "face": "(001)", "contact": "ScGa"}, "name": "ScGa on Ge(001)", "semiconductor": "Ge", "semiconductor_face": "(001)", "contact": "ScGa", "contact_structure": "relaxed from COD 2310243", "contact_space_group": "Cmcm", "spin": "none, so any magnetic order is left out", "terminating_element": null, "segregated_element": null, "method": "Periodic cells of alternating semiconductor and contact, each with two interfaces and its own orientation of the contact, which takes the strain. The learned potential PET-MAD chose each cell's endings and arrangement. Our DFT code then relaxed all but the semiconductor's middle in r²SCAN (PAW, 480 eV). A barrier joins r²SCAN's Fermi level to the bulk's HSE06 band edges through the electrostatic potential in that middle, with spin–orbit coupling in the valence edge. It and the interface energy are means of the cell's two interfaces. The interface energy is against the bulk semiconductor and the strained contact, whose strain energy is the learned potential's, at the chemical potentials given, which are in the middle of any range that is left free, and against the pure element for any added atoms. That with no reservoir has each cell at the potentials that favour it least, of those that the two crystals allow. A relaxation has settled once its forces are under 0.12 eV/Å and the next step promises under 0.03 eV, or once they are under 0.35 eV/Å and two steps have gained under 0.03 eV.", "check_against_measurements": {"summary": "This method failed its comparison with measurements on such contacts. Against published barriers of 12 compound contacts on Si and Ge, half of them sputtered nitrides and most with one reading, it was 0.30 eV off (root mean square). The difference between two contacts was 0.36 eV off, which is worse than the 0.26 eV of predicting none, and had the right sign in only 7 of 18 pairs that differ by 0.2 eV or more. Three of the nitrides, including the worst miss, had an amorphous layer at the interface, which the calculation lacks, but it fails without them too. SiGe and interface energies are unchecked. So these values are this method's, and aren't known to be a real contact's.", "properties": {}}, "known_limit": "In the comparison with measurements, six of the seven contacts on Ge whose electron barriers were calculated under 0.35 eV measure 0.49 to 0.60 eV. So a low calculated electron barrier on Ge, or a high one for holes, is probably not a real contact's.", "notes": ["every interface is clean and at 0 K; the search lets the outer 3 to 4 Å of each crystal mix, which for a reactive metal can take up most or all of the contact, as that may be only 11 Å thick", "the search is short and can miss the lowest arrangement, and the barriers have no image lowering or band bending", "the k-mesh is shifted to leave out the zone's centre, so states at a band's very edge aren't sampled; a negative barrier means that the Fermi level lies in the band, and its size is rough", "VASP supplied the band edges' small steps from the k-mesh to the true extrema, and the spin–orbit shift"], "caution": "Some of these results are doubtful; see the notes after them.", "electron_barrier_eV": 0.3, "hole_barrier_eV": 0.35, "hse06_band_gap_eV": 0.65, "interface_energy_J_per_m2": -0.36, "interface_energy_with_no_reservoir_J_per_m2": 0.49, "values_are": "means over the cells", "cells_without_a_result": 0, "barrier_standard_error_eV": 0.15, "barrier_standard_error_is": "from these cells' scatter", "chemical_potentials_against_the_elements_eV": {"Ge": 0.0, "Sc": -0.7, "Ga": -0.7}, "cells": [{"contact_face": "(010)", "contact_strains_percent": [3.8, -0.9], "area_angstrom2": 64.4, "formula": "Ga16Ge60Sc24", "electron_barrier_eV": 0.02, "hole_barrier_eV": 0.64, "interface_energy_J_per_m2": -0.44, "k_mesh": [4, 4, 1], "largest_force_eV_per_angstrom": 0.108, "relaxation_settled": true, "thickest_mixed_layer_angstrom": 0.0, "contact_atoms": 40, "contact_atoms_over_3.6_angstrom_from_the_semiconductors": 24, "structure_from_the_learned_potential": {"lattice_angstrom": [[8.027, 0.0, 0.0], [0.0, 8.027, 0.0], [-4.032, -4.011, 33.671]], "species": ["Ga", "Ga", "Ga", "Ga", "Sc", "Sc", "Sc", "Sc", "Sc", "Sc", "Sc", "Sc", "Ge", "Ge", "Ge", "Ge", "Ge", "Ge", "Ge", "Ge", "Ge", "Ge", "Ge", "Ge", "Ge", "Ge", "Ge", "Ge", "Ge", "Ge", "Ge", "Ge", "Ge", "Ge", "Ge", "Ge", "Ge", "Ge", "Ge", "Ge", "Ge", "Ge", "Ge", "Ge", "Ge", "Ge", "Ge", "Ge", "Ge", "Ge", "Ge", "Ge", "Ge", "Ge", "Ge", "Ge", "Ge", "Ge", "Ge", "Ge", "Ge", "Ge", "Ge", "Ge", "Ge", "Ge", "Ge", "Ge", "Ge", "Ge", "Ge", "Ge", "Sc", "Sc", "Sc", "Sc", "Sc", "Sc", "Sc", "Sc", "Ga", "Ga", "Ga", "Ga", "Ga", "Ga", "Ga", "Ga", "Sc", "Sc", "Sc", "Sc", "Sc", "Sc", "Sc", "Sc", "Ga", "Ga", "Ga", "Ga"], "cartesian_positions_angstrom": [[8.036, 8.025, -13.484], [4.023, 8.025, -13.484], [8.036, 4.012, -13.484], [4.023, 4.012, -13.484], [2.015, 6.021, -12.906], [6.028, 6.021, -12.906], [2.014, 2.007, -12.906], [6.028, 2.007, -12.906], [8.029, 4.015, -10.639], [8.029, 8.028, -10.638], [4.016, 8.028, -10.638], [4.016, 4.015, -10.638], [2.009, 2.01, -10.165], [2.009, 6.024, -10.165], [6.022, 6.024, -10.165], [6.022, 2.01, -10.165], [2.013, 8.033, -8.561], [6.027, 8.033, -8.56], [6.027, 4.02, -8.561], [2.013, 4.02, -8.56], [8.033, -0.0, -7.12], [4.02, 4.013, -7.12], [4.02, 8.026, -7.12], [8.033, 4.013, -7.12], [4.014, 6.02, -5.692], [4.014, 2.007, -5.692], [0.001, 6.02, -5.692], [0.001, 2.007, -5.692], [6.02, 2.007, -4.257], [6.02, 6.02, -4.257], [2.007, 2.007, -4.257], [2.007, 6.02, -4.257], [6.02, 4.013, -2.838], [6.02, 8.027, -2.838], [2.007, 4.013, -2.838], [2.007, 8.027, -2.838], [0.0, 0.0, -1.419], [0.0, 4.013, -1.419], [4.013, 0.0, -1.419], [4.013, 4.013, -1.419], [0.0, 2.007, 0.0], [0.0, 6.02, 0.0], [4.013, 2.007, 0.0], [4.013, 6.02, 0.0], [2.007, 6.02, 1.419], [2.007, 2.007, 1.419], [6.02, 6.02, 1.419], [6.02, 2.007, 1.419], [2.007, 8.027, 2.838], [2.007, 4.013, 2.838], [6.02, 8.027, 2.838], [6.02, 4.013, 2.838], [4.013, 4.013, 4.257], [4.013, 0.0, 4.257], [8.027, 4.013, 4.257], [8.027, 0.0, 4.257], [4.009, 6.02, 5.692], [4.009, 2.006, 5.692], [8.023, 6.02, 5.692], [8.023, 2.006, 5.692], [2.003, 6.016, 7.117], [6.015, 2.003, 7.117], [6.015, 6.016, 7.117], [2.002, 2.003, 7.117], [1.997, 4.01, 8.558], [6.011, 8.023, 8.558], [6.011, 4.01, 8.558], [1.997, 8.023, 8.558], [4.005, -0.005, 10.159], [8.018, -0.005, 10.159], [8.018, 4.009, 10.159], [4.005, 4.009, 10.159], [6.013, 2.003, 10.632], [2.0, 2.003, 10.632], [6.013, 6.016, 10.632], [2.0, 6.016, 10.632], [4.008, -0.001, 12.901], [8.02, -0.001, 12.901], [4.007, 4.012, 12.901], [-0.005, 4.012, 12.901], [6.014, 2.005, 13.473], [6.014, 6.018, 13.473], [2.001, 2.005, 13.473], [2.001, 6.018, 13.474], [8.02, 6.02, 15.094], [8.02, 2.007, 15.094], [4.007, 6.02, 15.094], [4.007, 2.007, 15.094], [6.013, 4.016, 15.691], [6.013, 0.002, 15.692], [2.0, 4.016, 15.692], [2.0, 0.002, 15.691], [8.017, 6.021, 17.974], [8.017, 2.008, 17.974], [4.004, 6.021, 17.974], [4.004, 2.008, 17.974], [6.011, 4.013, 18.566], [6.011, -0.0, 18.566], [1.997, 4.013, 18.566], [1.997, -0.0, 18.566]]}, "structure_relaxed_in_r2scan": {"lattice_angstrom": [[8.027, 0.0, 0.0], [0.0, 8.027, 0.0], [-4.027, -4.012, 33.713]], "species": ["Ga", "Ga", "Ga", "Ga", "Sc", "Sc", "Sc", "Sc", "Sc", "Sc", "Sc", "Sc", "Ge", "Ge", "Ge", "Ge", "Ge", "Ge", "Ge", "Ge", "Ge", "Ge", "Ge", "Ge", "Ge", "Ge", "Ge", "Ge", "Ge", "Ge", "Ge", "Ge", "Ge", "Ge", "Ge", "Ge", "Ge", "Ge", "Ge", "Ge", "Ge", "Ge", "Ge", "Ge", "Ge", "Ge", "Ge", "Ge", "Ge", "Ge", "Ge", "Ge", "Ge", "Ge", "Ge", "Ge", "Ge", "Ge", "Ge", "Ge", "Ge", "Ge", "Ge", "Ge", "Ge", "Ge", "Ge", "Ge", "Ge", "Ge", "Ge", "Ge", "Sc", "Sc", "Sc", "Sc", "Sc", "Sc", "Sc", "Sc", "Ga", "Ga", "Ga", "Ga", "Ga", "Ga", "Ga", "Ga", "Sc", "Sc", "Sc", "Sc", "Sc", "Sc", "Sc", "Sc", "Ga", "Ga", "Ga", "Ga"], "cartesian_positions_angstrom": [[8.033, 8.026, -13.5], [4.02, 8.026, -13.5], [8.033, 4.013, -13.5], [4.02, 4.013, -13.5], [2.014, 6.019, -12.942], [6.027, 6.019, -12.942], [2.014, 2.006, -12.942], [6.027, 2.006, -12.942], [8.031, 4.013, -10.724], [8.031, 8.026, -10.724], [4.018, 8.026, -10.725], [4.018, 4.013, -10.724], [2.01, 2.007, -10.21], [2.01, 6.02, -10.21], [6.024, 6.02, -10.21], [6.024, 2.007, -10.21], [2.008, 8.027, -8.551], [6.021, 8.027, -8.551], [6.021, 4.014, -8.551], [2.008, 4.014, -8.551], [8.028, 0.0, -7.096], [4.014, 4.013, -7.096], [4.014, 8.027, -7.096], [8.028, 4.013, -7.096], [4.014, 6.02, -5.677], [4.014, 2.007, -5.677], [0.0, 6.02, -5.677], [0.0, 2.007, -5.677], [6.02, 2.007, -4.257], [6.02, 6.02, -4.257], [2.007, 2.007, -4.257], [2.007, 6.02, -4.257], [6.02, 4.013, -2.838], [6.02, 8.027, -2.838], [2.007, 4.013, -2.838], [2.007, 8.027, -2.838], [0.0, 0.0, -1.419], [0.0, 4.013, -1.419], [4.013, 0.0, -1.419], [4.013, 4.013, -1.419], [0.0, 2.007, 0.0], [0.0, 6.02, 0.0], [4.013, 2.007, 0.0], [4.013, 6.02, 0.0], [2.007, 6.02, 1.419], [2.007, 2.007, 1.419], [6.02, 6.02, 1.419], [6.02, 2.007, 1.419], [2.007, 8.027, 2.838], [2.007, 4.013, 2.838], [6.02, 8.027, 2.838], [6.02, 4.013, 2.838], [4.013, 4.013, 4.257], [4.013, 0.0, 4.257], [8.027, 4.013, 4.257], [8.027, 0.0, 4.257], [4.012, 6.02, 5.675], [4.012, 2.006, 5.675], [8.025, 6.02, 5.674], [8.025, 2.006, 5.674], [2.004, 6.018, 7.09], [6.018, 2.005, 7.09], [6.018, 6.018, 7.09], [2.004, 2.005, 7.09], [2.001, 4.012, 8.54], [6.015, 8.025, 8.54], [6.015, 4.012, 8.54], [2.001, 8.025, 8.54], [4.007, -0.002, 10.205], [8.021, -0.002, 10.205], [8.02, 4.012, 10.205], [4.007, 4.012, 10.205], [6.013, 2.005, 10.697], [2.0, 2.006, 10.697], [6.013, 6.019, 10.697], [2.0, 6.019, 10.697], [4.007, -0.0, 12.927], [8.02, -0.0, 12.927], [4.007, 4.013, 12.927], [-0.006, 4.013, 12.927], [6.013, 2.007, 13.504], [6.013, 6.02, 13.504], [2.0, 2.006, 13.504], [2.0, 6.02, 13.504], [8.02, 6.02, 15.14], [8.02, 2.006, 15.14], [4.006, 6.02, 15.14], [4.006, 2.006, 15.14], [6.013, 4.013, 15.704], [6.013, -0.0, 15.704], [2.0, 4.013, 15.704], [2.0, -0.0, 15.704], [8.02, 6.02, 17.993], [8.02, 2.007, 17.993], [4.006, 6.02, 17.993], [4.006, 2.007, 17.993], [6.013, 4.013, 18.586], [6.013, -0.0, 18.586], [2.0, 4.013, 18.586], [2.0, -0.0, 18.586]]}}, {"contact_face": "(010)", "contact_strains_percent": [3.8, -0.9], "area_angstrom2": 80.5, "formula": "Ga20Ge80Sc34", "electron_barrier_eV": 0.35, "hole_barrier_eV": 0.3, "interface_energy_J_per_m2": -0.38, "rough_electron_barriers_at_the_semiconductors_upper_and_lower_faces_from_the_field_in_its_middle_eV": [0.47, 0.24], "depth_of_the_deepest_atom_whose_bonding_differs_from_the_bulks_angstrom": 4.3, "k_mesh": [4, 4, 1], "largest_force_eV_per_angstrom": 0.062, "relaxation_settled": true, "thickest_mixed_layer_angstrom": 2.4, "contact_atoms": 54, "contact_atoms_over_3.6_angstrom_from_the_semiconductors": 30, "structure_from_the_learned_potential": {"lattice_angstrom": [[4.013, 8.027, 0.0], [-8.027, 4.013, 0.0], [-4.137, 0.368, 36.02]], "species": ["Ga", "Ga", "Ga", "Ga", "Ga", "Sc", "Sc", "Sc", "Sc", "Sc", "Sc", "Sc", "Sc", "Sc", "Sc", "Ge", "Ge", "Ge", "Ge", "Ge", "Ge", "Ge", "Ge", "Ge", "Ge", "Sc", "Sc", "Ge", "Ge", "Ge", "Ge", "Ge", "Ge", "Ge", "Ge", "Ge", "Ge", "Ge", "Ge", "Ge", "Ge", "Ge", "Ge", "Ge", "Ge", "Ge", "Ge", "Ge", "Ge", "Ge", "Ge", "Ge", "Ge", "Ge", "Ge", "Ge", "Ge", "Ge", "Ge", "Ge", "Ge", "Ge", "Ge", "Ge", "Ge", "Ge", "Ge", "Ge", "Ge", "Ge", "Ge", "Ge", "Ge", "Ge", "Ge", "Ge", "Ge", "Ge", "Ge", "Ge", "Ge", "Ge", "Ge", "Ge", "Ge", "Ge", "Ge", "Sc", "Ge", "Ge", "Sc", "Ge", "Ge", "Ge", "Ge", "Ge", "Ge", "Ge", "Ge", "Sc", "Sc", "Sc", "Sc", "Sc", "Sc", "Sc", "Sc", "Sc", "Sc", "Ga", "Ga", "Ga", "Ga", "Ga", "Ga", "Ga", "Ga", "Ga", "Ga", "Sc", "Sc", "Sc", "Sc", "Sc", "Sc", "Sc", "Sc", "Sc", "Sc", "Ga", "Ga", "Ga", "Ga", "Ga"], "cartesian_positions_angstrom": [[3.152, 7.038, -15.348], [-3.28, 2.233, -15.324], [-5.705, 5.434, -15.314], [-2.476, 7.824, -15.303], [-0.061, 4.64, -15.293], [0.352, 7.436, -14.751], [-2.076, 10.621, -14.75], [-0.474, 1.856, -14.735], [-2.879, 5.036, -14.698], [-5.288, 8.241, -14.702], [3.081, 7.099, -12.49], [-3.402, 2.293, -12.383], [-5.796, 5.218, -12.428], [-0.099, 4.788, -12.33], [-2.422, 7.793, -12.334], [0.345, 7.562, -12.083], [-2.282, 10.531, -12.054], [-0.581, 1.89, -12.008], [-3.083, 5.092, -11.956], [-5.118, 8.248, -11.913], [1.18, 2.925, -10.591], [1.671, 6.411, -10.212], [-1.454, 5.766, -10.121], [-1.005, 10.163, -9.963], [-2.286, 2.126, -9.91], [-4.317, 6.364, -9.675], [-3.777, 9.924, -9.644], [-5.904, 4.226, -8.747], [-1.858, 7.952, -8.813], [1.79, 4.349, -8.656], [1.955, 8.16, -8.504], [-2.066, 4.076, -8.432], [-4.011, 7.993, -7.25], [-7.955, 4.012, -7.237], [-4.098, 4.024, -7.056], [-0.04, 8.01, -7.083], [-0.052, 4.054, -7.045], [-0.018, 10.027, -5.668], [-4.01, 6.046, -5.68], [-3.996, 10.017, -5.763], [0.021, 1.979, -5.713], [-0.012, 6.033, -5.637], [2.007, 6.02, -4.257], [-2.007, 2.007, -4.257], [-2.007, 6.02, -4.257], [-2.007, 10.033, -4.257], [-6.02, 6.02, -4.257], [2.007, 8.027, -2.838], [-2.007, 4.013, -2.838], [-2.007, 8.027, -2.838], [-6.02, 4.013, -2.838], [-6.02, 8.027, -2.838], [-4.013, 8.027, -1.419], [0.0, 0.0, -1.419], [0.0, 4.013, -1.419], [0.0, 8.027, -1.419], [-4.013, 4.013, -1.419], [-4.013, 10.033, 0.0], [0.0, 2.007, 0.0], [0.0, 6.02, 0.0], [0.0, 10.033, 0.0], [-4.013, 6.02, 0.0], [-2.007, 6.02, 1.419], [-2.007, 10.033, 1.419], [-6.02, 6.02, 1.419], [2.007, 6.02, 1.419], [-2.007, 2.007, 1.419], [-2.007, 8.027, 2.838], [-6.02, 4.013, 2.838], [-6.02, 8.027, 2.838], [2.007, 8.027, 2.838], [-2.007, 4.013, 2.838], [0.0, 4.013, 4.257], [0.0, 8.027, 4.257], [-4.013, 4.013, 4.257], [-4.013, 8.027, 4.257], [0.0, 0.0, 4.257], [0.028, 6.012, 5.684], [-0.005, 10.05, 5.698], [-4.116, 6.004, 5.645], [-3.894, 10.039, 5.647], [-0.051, 2.011, 5.778], [-2.136, 6.092, 7.042], [2.204, 5.992, 7.058], [-1.959, 10.075, 7.225], [-2.151, 2.136, 7.257], [-6.032, 5.931, 7.224], [3.264, 8.113, 8.481], [-5.41, 7.948, 8.518], [-2.421, 8.05, 8.6], [0.134, 5.881, 8.664], [-2.197, 4.193, 8.66], [-5.924, 3.957, 8.867], [0.595, 8.63, 9.147], [-4.111, 4.988, 10.478], [-3.467, 10.69, 10.654], [-1.72, 1.675, 10.726], [1.356, 4.266, 10.65], [-1.032, 7.274, 10.773], [-4.61, 2.215, 11.063], [-6.998, 5.463, 11.085], [-3.857, 7.873, 10.963], [1.877, 6.984, 11.242], [-1.39, 4.45, 11.183], [-4.197, 4.995, 13.332], [-3.371, 10.646, 13.389], [-1.812, 1.776, 13.454], [1.434, 4.187, 13.403], [-1.022, 7.412, 13.462], [-4.605, 2.198, 13.985], [-6.997, 5.404, 13.986], [-3.807, 7.812, 13.963], [1.808, 6.998, 14.065], [-1.397, 4.597, 14.03], [0.205, 5.789, 15.646], [-2.204, 9.02, 15.604], [-0.574, 0.187, 15.624], [-3.013, 3.397, 15.617], [-5.404, 6.609, 15.597], [0.608, 8.62, 16.214], [-5.801, 3.807, 16.211], [-0.188, 2.989, 16.22], [-2.614, 6.202, 16.207], [-5.002, 9.407, 16.215], [0.205, 5.793, 18.508], [-2.198, 9.018, 18.49], [-0.592, 0.19, 18.497], [-3.003, 3.396, 18.498], [-5.411, 6.601, 18.492], [0.615, 8.613, 19.076], [-5.804, 3.806, 19.095], [-0.192, 2.986, 19.102], [-2.605, 6.198, 19.081], [-5.012, 9.409, 19.086]]}, "structure_relaxed_in_r2scan": {"lattice_angstrom": [[4.013, 8.027, 0.0], [-8.027, 4.013, 0.0], [-4.141, 0.336, 35.976]], "species": ["Ga", "Ga", "Ga", "Ga", "Ga", "Sc", "Sc", "Sc", "Sc", "Sc", "Sc", "Sc", "Sc", "Sc", "Sc", "Ge", "Ge", "Ge", "Ge", "Ge", "Ge", "Ge", "Ge", "Ge", "Ge", "Sc", "Sc", "Ge", "Ge", "Ge", "Ge", "Ge", "Ge", "Ge", "Ge", "Ge", "Ge", "Ge", "Ge", "Ge", "Ge", "Ge", "Ge", "Ge", "Ge", "Ge", "Ge", "Ge", "Ge", "Ge", "Ge", "Ge", "Ge", "Ge", "Ge", "Ge", "Ge", "Ge", "Ge", "Ge", "Ge", "Ge", "Ge", "Ge", "Ge", "Ge", "Ge", "Ge", "Ge", "Ge", "Ge", "Ge", "Ge", "Ge", "Ge", "Ge", "Ge", "Ge", "Ge", "Ge", "Ge", "Ge", "Ge", "Ge", "Ge", "Ge", "Ge", "Sc", "Ge", "Ge", "Sc", "Ge", "Ge", "Ge", "Ge", "Ge", "Ge", "Ge", "Ge", "Sc", "Sc", "Sc", "Sc", "Sc", "Sc", "Sc", "Sc", "Sc", "Sc", "Ga", "Ga", "Ga", "Ga", "Ga", "Ga", "Ga", "Ga", "Ga", "Ga", "Sc", "Sc", "Sc", "Sc", "Sc", "Sc", "Sc", "Sc", "Sc", "Sc", "Ga", "Ga", "Ga", "Ga", "Ga"], "cartesian_positions_angstrom": [[3.147, 7.027, -15.32], [-3.288, 2.214, -15.278], [-5.702, 5.415, -15.301], [-2.491, 7.828, -15.284], [-0.082, 4.622, -15.28], [0.32, 7.405, -14.744], [-2.072, 10.629, -14.726], [-0.477, 1.833, -14.712], [-2.866, 5.036, -14.688], [-5.323, 8.224, -14.712], [3.042, 7.063, -12.517], [-3.399, 2.265, -12.388], [-5.784, 5.271, -12.454], [-0.124, 4.768, -12.339], [-2.482, 7.805, -12.344], [0.294, 7.557, -12.069], [-2.295, 10.563, -12.031], [-0.589, 1.866, -12.028], [-3.084, 5.084, -11.932], [-5.176, 8.222, -11.964], [1.163, 2.917, -10.599], [1.648, 6.513, -10.206], [-1.442, 5.788, -10.098], [-1.016, 10.111, -9.95], [-2.302, 2.174, -9.897], [-4.35, 6.359, -9.65], [-3.854, 9.896, -9.642], [-5.915, 4.172, -8.716], [-1.876, 7.947, -8.813], [1.795, 4.371, -8.703], [1.951, 8.213, -8.485], [-2.068, 4.096, -8.41], [-4.026, 7.984, -7.214], [-7.957, 4.03, -7.208], [-4.1, 4.005, -7.032], [-0.044, 8.015, -7.074], [-0.02, 4.065, -7.057], [-0.022, 10.019, -5.653], [-4.009, 6.019, -5.66], [-4.0, 10.035, -5.748], [0.027, 2.003, -5.706], [-0.01, 6.033, -5.638], [2.007, 6.02, -4.257], [-2.007, 2.007, -4.257], [-2.007, 6.02, -4.257], [-2.007, 10.033, -4.257], [-6.02, 6.02, -4.257], [2.007, 8.027, -2.838], [-2.007, 4.013, -2.838], [-2.007, 8.027, -2.838], [-6.02, 4.013, -2.838], [-6.02, 8.027, -2.838], [-4.013, 8.027, -1.419], [0.0, 0.0, -1.419], [0.0, 4.013, -1.419], [0.0, 8.027, -1.419], [-4.013, 4.013, -1.419], [-4.013, 10.033, 0.0], [0.0, 2.007, 0.0], [0.0, 6.02, 0.0], [0.0, 10.033, 0.0], [-4.013, 6.02, 0.0], [-2.007, 6.02, 1.419], [-2.007, 10.033, 1.419], [-6.02, 6.02, 1.419], [2.007, 6.02, 1.419], [-2.007, 2.007, 1.419], [-2.007, 8.027, 2.838], [-6.02, 4.013, 2.838], [-6.02, 8.027, 2.838], [2.007, 8.027, 2.838], [-2.007, 4.013, 2.838], [0.0, 4.013, 4.257], [0.0, 8.027, 4.257], [-4.013, 4.013, 4.257], [-4.013, 8.027, 4.257], [0.0, 0.0, 4.257], [0.025, 6.012, 5.668], [0.012, 10.046, 5.714], [-4.052, 6.022, 5.611], [-3.881, 10.042, 5.651], [-0.052, 2.026, 5.748], [-2.105, 6.125, 7.061], [2.166, 6.006, 7.024], [-1.941, 10.11, 7.265], [-2.125, 2.08, 7.291], [-5.99, 6.02, 7.104], [3.286, 7.99, 8.579], [-5.445, 7.978, 8.483], [-2.475, 8.098, 8.639], [0.128, 5.884, 8.695], [-2.169, 4.175, 8.651], [-5.964, 4.17, 8.728], [0.651, 8.604, 9.209], [-4.154, 4.875, 10.411], [-3.552, 10.562, 10.796], [-1.744, 1.636, 10.799], [1.32, 4.178, 10.628], [-1.056, 7.203, 10.804], [-4.712, 2.134, 11.093], [-7.025, 5.296, 11.091], [-3.89, 7.831, 10.982], [1.84, 6.925, 11.328], [-1.398, 4.425, 11.193], [-4.226, 4.936, 13.325], [-3.4, 10.579, 13.442], [-1.84, 1.733, 13.497], [1.432, 4.139, 13.386], [-1.023, 7.384, 13.48], [-4.627, 2.153, 14.004], [-7.009, 5.357, 13.988], [-3.834, 7.744, 13.968], [1.783, 6.948, 14.113], [-1.418, 4.559, 14.007], [0.179, 5.737, 15.658], [-2.225, 8.962, 15.623], [-0.583, 0.145, 15.64], [-3.036, 3.359, 15.624], [-5.42, 6.548, 15.602], [0.579, 8.586, 16.206], [-5.819, 3.758, 16.216], [-0.195, 2.948, 16.202], [-2.623, 6.157, 16.191], [-5.018, 9.336, 16.199], [0.185, 5.754, 18.5], [-2.21, 8.976, 18.497], [-0.606, 0.151, 18.487], [-3.029, 3.354, 18.496], [-5.425, 6.56, 18.484], [0.602, 8.57, 19.048], [-5.833, 3.765, 19.084], [-0.21, 2.952, 19.076], [-2.627, 6.151, 19.049], [-5.028, 9.383, 19.07]]}}, {"contact_face": "(110)", "contact_strains_percent": [3.7, -2.2], "area_angstrom2": 64.4, "formula": "Ga18Ge60Sc28", "electron_barrier_eV": 0.53, "hole_barrier_eV": 0.13, "interface_energy_J_per_m2": -0.27, "rough_electron_barriers_at_the_semiconductors_upper_and_lower_faces_from_the_field_in_its_middle_eV": [0.7, 0.36], "depth_of_the_deepest_atom_whose_bonding_differs_from_the_bulks_angstrom": 4.3, "k_mesh": [6, 2, 1], "largest_force_eV_per_angstrom": 0.079, "relaxation_settled": true, "thickest_mixed_layer_angstrom": 4.2, "contact_atoms": 46, "contact_atoms_over_3.6_angstrom_from_the_semiconductors": 24, "structure_from_the_learned_potential": {"lattice_angstrom": [[4.013, 4.013, 0.0], [-8.027, 8.027, 0.0], [-2.84, 0.333, 35.322]], "species": ["Ga", "Ga", "Ga", "Ga", "Ga", "Ga", "Sc", "Sc", "Ge", "Ge", "Sc", "Ge", "Sc", "Ge", "Sc", "Ge", "Sc", "Sc", "Ge", "Ge", "Sc", "Ge", "Ge", "Ge", "Ge", "Ge", "Ge", "Ge", "Ge", "Ge", "Ge", "Ge", "Ge", "Ge", "Ge", "Ge", "Ge", "Ge", "Ge", "Ge", "Ge", "Ge", "Ge", "Ge", "Ge", "Ge", "Ge", "Ge", "Ge", "Ge", "Ge", "Ge", "Ge", "Ge", "Ge", "Ge", "Ge", "Ge", "Ge", "Ge", "Ge", "Ge", "Ge", "Ge", "Ge", "Ge", "Ge", "Ge", "Sc", "Sc", "Ge", "Ge", "Ge", "Ge", "Ge", "Ge", "Sc", "Sc", "Sc", "Sc", "Sc", "Sc", "Ga", "Ga", "Ga", "Ga", "Ga", "Ga", "Sc", "Sc", "Sc", "Sc", "Sc", "Sc", "Ga", "Ga", "Ga", "Ga", "Ga", "Ga", "Sc", "Sc", "Sc", "Sc", "Sc", "Sc"], "cartesian_positions_angstrom": [[-4.584, 6.047, -14.122], [0.896, 0.752, -14.232], [-1.733, 3.382, -14.324], [0.013, 7.706, -13.407], [2.448, 4.885, -13.822], [-3.016, 10.326, -13.616], [-4.936, 8.448, -12.537], [0.479, 3.176, -12.62], [-1.036, 5.539, -12.636], [-3.22, 6.437, -11.926], [-1.756, 9.061, -11.475], [-2.043, 2.218, -11.736], [3.811, 3.876, -11.634], [1.881, 2.015, -10.66], [-0.069, 6.008, -9.902], [-6.075, 7.614, -10.024], [-3.796, 6.271, -9.191], [-0.339, 1.941, -9.076], [-2.07, 4.069, -8.856], [1.808, 3.95, -8.889], [-3.988, 9.982, -8.881], [-1.738, 8.135, -8.85], [-3.928, 4.023, -7.17], [4.097, 4.02, -7.141], [-0.133, 4.012, -7.175], [-4.041, 8.01, -7.099], [-0.018, 2.001, -5.691], [0.002, 6.019, -5.718], [-3.999, 6.01, -5.679], [-4.008, 10.044, -5.677], [-2.007, 10.033, -4.257], [2.007, 2.007, -4.257], [2.007, 6.02, -4.257], [-2.007, 6.02, -4.257], [-6.02, 8.027, -2.838], [2.007, 4.013, -2.838], [-2.007, 4.013, -2.838], [-2.007, 8.027, -2.838], [0.0, 8.027, -1.419], [-4.013, 8.027, -1.419], [4.013, 4.013, -1.419], [0.0, 4.013, -1.419], [-4.013, 6.02, 0.0], [-4.013, 10.033, 0.0], [0.0, 2.007, 0.0], [0.0, 6.02, 0.0], [2.007, 6.02, 1.419], [-2.007, 6.02, 1.419], [-2.007, 10.033, 1.419], [2.007, 2.007, 1.419], [-2.007, 4.013, 2.838], [-2.007, 8.027, 2.838], [-6.02, 8.027, 2.838], [2.007, 4.013, 2.838], [4.013, 4.013, 4.257], [0.0, 4.013, 4.257], [0.0, 8.027, 4.257], [-4.013, 8.027, 4.257], [-0.035, 1.973, 5.741], [0.051, 6.027, 5.677], [-3.981, 6.035, 5.64], [-4.026, 10.034, 5.693], [-1.981, 6.032, 7.03], [-6.033, 10.024, 7.165], [-5.95, 6.154, 7.074], [1.99, 5.896, 7.258], [-1.91, 8.052, 8.398], [-1.824, 4.078, 8.43], [0.863, 3.721, 8.978], [-3.97, 9.971, 9.035], [-5.958, 8.008, 8.785], [2.781, 5.578, 9.92], [0.088, 8.279, 9.794], [0.355, 5.941, 10.629], [-2.485, 8.563, 10.801], [2.787, 3.265, 10.916], [-4.454, 6.658, 11.28], [1.02, 1.172, 11.404], [-1.616, 4.016, 11.419], [-0.837, 7.416, 12.604], [-3.612, 10.085, 12.688], [1.714, 4.812, 12.768], [-2.848, 5.52, 13.521], [-5.55, 8.091, 13.515], [-0.188, 2.785, 13.591], [-1.27, 9.694, 14.242], [1.395, 7.112, 14.302], [4.073, 4.368, 14.294], [-3.269, 7.756, 15.274], [2.104, 2.358, 15.26], [-0.594, 5.109, 15.277], [-2.446, 11.192, 16.336], [2.902, 5.862, 16.353], [0.192, 8.599, 16.369], [-4.418, 9.275, 17.385], [0.962, 3.893, 17.353], [-1.752, 6.63, 17.38], [-4.23, 6.853, 18.085], [1.185, 1.411, 18.028], [-1.505, 4.163, 17.94], [-2.178, 8.905, 19.04], [3.23, 3.531, 19.047], [0.593, 6.218, 18.95], [-5.347, 8.223, 20.359], [-0.037, 2.951, 20.017], [-2.695, 5.666, 20.045]]}, "structure_relaxed_in_r2scan": {"lattice_angstrom": [[4.013, 4.013, 0.0], [-8.027, 8.027, 0.0], [-2.895, 0.403, 35.24]], "species": ["Ga", "Ga", "Ga", "Ga", "Ga", "Ga", "Sc", "Sc", "Ge", "Ge", "Sc", "Ge", "Sc", "Ge", "Sc", "Ge", "Sc", "Sc", "Ge", "Ge", "Sc", "Ge", "Ge", "Ge", "Ge", "Ge", "Ge", "Ge", "Ge", "Ge", "Ge", "Ge", "Ge", "Ge", "Ge", "Ge", "Ge", "Ge", "Ge", "Ge", "Ge", "Ge", "Ge", "Ge", "Ge", "Ge", "Ge", "Ge", "Ge", "Ge", "Ge", "Ge", "Ge", "Ge", "Ge", "Ge", "Ge", "Ge", "Ge", "Ge", "Ge", "Ge", "Ge", "Ge", "Ge", "Ge", "Ge", "Ge", "Sc", "Sc", "Ge", "Ge", "Ge", "Ge", "Ge", "Ge", "Sc", "Sc", "Sc", "Sc", "Sc", "Sc", "Ga", "Ga", "Ga", "Ga", "Ga", "Ga", "Sc", "Sc", "Sc", "Sc", "Sc", "Sc", "Ga", "Ga", "Ga", "Ga", "Ga", "Ga", "Sc", "Sc", "Sc", "Sc", "Sc", "Sc"], "cartesian_positions_angstrom": [[-4.515, 5.934, -14.029], [0.928, 0.705, -14.226], [-1.711, 3.264, -14.36], [0.124, 7.582, -13.109], [2.486, 4.822, -13.78], [-2.973, 10.309, -13.554], [-4.912, 8.393, -12.502], [0.502, 3.148, -12.543], [-1.188, 5.385, -12.909], [-3.097, 6.507, -11.883], [-1.688, 9.108, -11.448], [-1.977, 2.192, -11.68], [3.818, 3.867, -11.582], [1.859, 1.855, -10.621], [-0.296, 6.014, -10.218], [-6.065, 7.493, -9.987], [-3.666, 6.406, -9.106], [-0.437, 1.874, -8.997], [-2.072, 4.063, -8.76], [1.605, 3.957, -9.245], [-4.047, 10.035, -8.742], [-1.672, 8.246, -8.925], [-3.993, 4.072, -7.154], [4.697, 4.05, -7.001], [-0.022, 4.02, -7.193], [-4.785, 8.026, -7.003], [0.014, 2.025, -5.666], [0.008, 6.045, -5.728], [-4.034, 6.055, -5.669], [-4.013, 10.051, -5.66], [-2.007, 10.033, -4.257], [2.007, 2.007, -4.257], [2.007, 6.02, -4.257], [-2.007, 6.02, -4.257], [-6.02, 8.027, -2.838], [2.007, 4.013, -2.838], [-2.007, 4.013, -2.838], [-2.007, 8.027, -2.838], [0.0, 8.027, -1.419], [-4.013, 8.027, -1.419], [4.013, 4.013, -1.419], [0.0, 4.013, -1.419], [-4.013, 6.02, 0.0], [-4.013, 10.033, 0.0], [0.0, 2.007, 0.0], [0.0, 6.02, 0.0], [2.007, 6.02, 1.419], [-2.007, 6.02, 1.419], [-2.007, 10.033, 1.419], [2.007, 2.007, 1.419], [-2.007, 4.013, 2.838], [-2.007, 8.027, 2.838], [-6.02, 8.027, 2.838], [2.007, 4.013, 2.838], [4.013, 4.013, 4.257], [0.0, 4.013, 4.257], [0.0, 8.027, 4.257], [-4.013, 8.027, 4.257], [-0.056, 1.973, 5.726], [0.045, 6.038, 5.655], [-3.969, 6.036, 5.652], [-4.03, 10.03, 5.692], [-1.969, 6.016, 7.052], [-6.036, 10.022, 7.144], [-5.948, 6.153, 7.082], [1.959, 5.81, 7.214], [-1.868, 8.05, 8.416], [-1.785, 4.006, 8.401], [0.898, 3.727, 8.952], [-3.97, 9.977, 9.002], [-5.949, 8.0, 8.813], [2.749, 5.565, 9.986], [0.155, 8.254, 9.756], [0.362, 5.912, 10.636], [-2.557, 8.484, 10.799], [2.772, 3.222, 10.946], [-4.491, 6.592, 11.254], [1.003, 1.12, 11.376], [-1.625, 3.997, 11.43], [-0.841, 7.4, 12.6], [-3.595, 10.04, 12.691], [1.716, 4.813, 12.79], [-2.856, 5.503, 13.514], [-5.554, 8.065, 13.505], [-0.199, 2.768, 13.56], [-1.266, 9.683, 14.258], [1.406, 7.114, 14.287], [4.09, 4.366, 14.286], [-3.276, 7.773, 15.25], [2.115, 2.356, 15.211], [-0.565, 5.084, 15.258], [-2.467, 11.191, 16.326], [2.912, 5.854, 16.337], [0.216, 8.582, 16.368], [-4.409, 9.3, 17.333], [0.975, 3.867, 17.308], [-1.752, 6.624, 17.314], [-4.222, 6.894, 18.046], [1.213, 1.416, 18.039], [-1.472, 4.164, 17.924], [-2.171, 8.939, 18.993], [3.284, 3.537, 19.033], [0.609, 6.225, 18.864], [-5.296, 8.194, 20.386], [-0.034, 2.954, 20.006], [-2.693, 5.652, 19.955]]}}], "notes_on_the_results": {"notes": ["at electron barriers under 0.28 eV the Fermi level is inside r²SCAN's own conduction band, whose electrons may hold the barrier up", "at hole barriers under 0.02 eV the Fermi level is inside r²SCAN's own valence band, whose holes may hold the barrier up", "in 2 of its 3 cells the two crystals have mixed, so the interface isn't abrupt: the barrier there is that of the mixed layer found, and not of the contact's own crystal and face, and the interface energy includes the heat of that reaction, as far as this thin cell and short search let it go", "the search could add or remove atoms at the chemical potentials given, as if from a reservoir, and the interface energy includes what that gained; had the two crystals been their only source, with pure elements left over, the same cells would give 0.49 J/m², or less if those elements reacted in turn"]}, "run_times": ["structure search with the learned potential PET-MAD, 5 runs (100 to 134 atoms): 601 to 1,096 s each on 16 vCPUs (AMD EPYC).", "r²SCAN relaxation in our DFT code, 3 runs (100 to 134 atoms): 112 to 292 s each on 16 vCPUs (AMD EPYC, Intel Xeon).", "r²SCAN single point in our DFT code (100 atoms): 794 s on 16 vCPUs (Intel Xeon).", "r²SCAN single point in our DFT code (134 atoms): 146 s on 60 vCPUs (AMD EPYC).", "r²SCAN single point in our DFT code (106 atoms): 112 s on 16 vCPUs (AMD EPYC)."]}